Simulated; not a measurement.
{"material": "amorphous Ti₀.₉Dy₀.₁O₁.₉₅ on GaN", "family": "amorphous insulators on GaN and silicon carbide", "design": {"channel": "GaN", "host": "Ti", "guest": "Dy", "share": 0.1, "nitrogen": 0}, "what": "one periodic stack of amorphous Ti₀.₉Dy₀.₁O₁.₉₅ and GaN(0001), with two interfaces", "formula": "Dy4Ga120Ti33H18N120O81", "method": "Quenched from the melt with the learned potential PET-MAD, and partly relaxed in r²SCAN (our DFT code) with the channel's inner planes held. The barriers use this stack's line-up, HSE06 edges for the channel, and dielectric-dependent PBE0 edges for the vibrating glass. The channel is two mirrored halves, whose backs are capped with hydrogen and face each other across a gap.", "check_against_measurements": {"summary": "Barriers for holes were compared with 18 photoemission values from three groups, mostly of simple oxides on GaN. A change of insulator within one group's values was 0.63 eV off, against 1.03 eV for predicting no change, but among the metal oxides alone it was hardly better than predicting no change. Barriers for electrons failed the same check (1.6 eV off, no better than no change), and oxynitrides, the interface's own dipole and the other properties are unchecked.", "properties": {"barrier for holes": {"bar": "missed, with an error in a change of 0.63 eV, where 0.5 was allowed and predicting no change gives 1.03", "least_change_taken_as_resolved": "0.65 eV"}}, "failed": {"barrier for electrons": "an error in a change of 1.63 eV, against a bar of 0.50 and 1.60 for predicting no change"}}, "known_limit": "Against 12 measured cases on GaN and SiC, ten of this method's conduction edges were within about 0.8 eV, as often high as low. MgO's was about 3 eV too low, and that of an oxide of Al and Ti 1.5 eV too high. So a change in the barrier for electrons between insulators was no better than predicting none. Where our DFT code holds a lanthanide's 4f shell in the core, it uses pslibrary's PAW files with an added f projector. That projector was set by agreement with VASP, so a repeat in VASP isn't wholly independent.", "caveats": ["The learned potential treated Dy as Y. DFT has Dy with its 4f shell in the core, so the edges leave out any 4f levels.", "By our own rule, a cell is partly crystallised if its cations' strongest Bragg peak is over half a perfect crystal's. Glassy ones have 0.15 to 0.4 of it, and some lie between.", "The hybrid's gaps of these glasses can miss those of real films by about 2 eV either way. Silica's is 9.9 eV against a measured 8.9 (Afanas'ev and Stesmans, 2000), and MgO's barriers on GaN are 2.3 eV for holes and 0.1 for electrons, against a measured 1.2 and 2.8 (Supardan and colleagues, 2019)."], "against_photoemission": "This very pair wasn't compared. In the check's TiO₂ on GaN, the insulator's conduction edge over the channel's valence edge is 0.53 eV above one group's measured value, and the barrier for holes is 0.34 eV above one group's measured value. This design may miss by another amount.", "quench_ps": 13.8, "partly_crystallised": false, "strongest_bragg_peak_of_the_cations": 0.396, "barriers_ev": {"electrons": 0.382, "holes": 1.016}, "r2scan_gap_at_one_k_point_ev": 2.035, "largest_force_left_ev_angstrom": 0.41, "structure_from_learned_potential": {"lattice_angstrom": [[9.567, 5.524, 0.0], [-9.567, 5.524, 0.0], [0.0, 0.0, 46.17]], "sites_fractional": [["Ga", 0.9939, 0.5007, 0.6078], ["Ga", 0.1652, 0.8351, 0.6069], ["Ga", 0.0026, 0.0046, 0.607], ["Ga", 0.1702, 0.3392, 0.6117], ["Ga", 0.3291, 0.6671, 0.605], ["Ga", 0.3321, 0.1653, 0.6071], ["Ga", 0.4993, 0.4961, 0.6066], ["Ga", 0.6602, 0.8279, 0.6081], ["Ga", 0.4972, 0.9967, 0.6075], ["Ga", 0.6653, 0.3332, 0.6074], ["Ga", 0.8285, 0.6667, 0.6078], ["Ga", 0.8367, 0.1694, 0.609], ["N", 0.1607, 0.6662, 0.5929], ["N", 0.3324, 0.9992, 0.5931], ["N", 0.1706, 0.1747, 0.5937], ["N", 0.3332, 0.5004, 0.5946], ["N", 0.4982, 0.8324, 0.5928], ["N", 0.4987, 0.3301, 0.5928], ["N", 0.663, 0.6653, 0.593], ["N", 0.829, 0.997, 0.595], ["N", 0.6668, 0.165, 0.5951], ["N", 0.8297, 0.5012, 0.5934], ["N", 0.9971, 0.8338, 0.5944], ["N", 0.0039, 0.3386, 0.5947], ["Ga", 0.1652, 0.6665, 0.5511], ["Ga", 0.3334, 0.0, 0.5512], ["Ga", 0.1679, 0.1689, 0.5518], ["Ga", 0.3326, 0.4987, 0.5519], ["Ga", 0.5004, 0.8335, 0.5511], ["Ga", 0.4999, 0.3327, 0.5512], ["Ga", 0.6662, 0.6666, 0.5513], ["Ga", 0.8324, 0.9995, 0.5522], ["Ga", 0.6671, 0.1664, 0.5521], ["Ga", 0.833, 0.5003, 0.5514], ["Ga", 0.9994, 0.8333, 0.5517], ["Ga", 0.0015, 0.3343, 0.5523], ["N", 0.0, 0.5, 0.5376], ["N", 0.1667, 0.8333, 0.5376], ["N", 0.0, 0.0, 0.5376], ["N", 0.1667, 0.3333, 0.5376], ["N", 0.3333, 0.6667, 0.5376], ["N", 0.3333, 0.1667, 0.5376], ["N", 0.5, 0.5, 0.5376], ["N", 0.6667, 0.8333, 0.5376], ["N", 0.5, 0.0, 0.5376], ["N", 0.6667, 0.3333, 0.5376], ["N", 0.8333, 0.6667, 0.5376], ["N", 0.8333, 0.1667, 0.5376], ["Ga", 0.0, 0.5, 0.4952], ["Ga", 0.1667, 0.8333, 0.4952], ["Ga", 0.0, 0.0, 0.4952], ["Ga", 0.1667, 0.3333, 0.4952], ["Ga", 0.3333, 0.6667, 0.4952], ["Ga", 0.3333, 0.1667, 0.4952], ["Ga", 0.5, 0.5, 0.4952], ["Ga", 0.6667, 0.8333, 0.4952], ["Ga", 0.5, 0.0, 0.4952], ["Ga", 0.6667, 0.3333, 0.4952], ["Ga", 0.8333, 0.6667, 0.4952], ["Ga", 0.8333, 0.1667, 0.4952], ["N", 0.1667, 0.6667, 0.4813], ["N", 0.3333, 1.0, 0.4813], ["N", 0.1667, 0.1667, 0.4813], ["N", 0.3333, 0.5, 0.4813], ["N", 0.5, 0.8333, 0.4813], ["N", 0.5, 0.3333, 0.4813], ["N", 0.6667, 0.6667, 0.4813], ["N", 0.8333, 1.0, 0.4813], ["N", 0.6667, 0.1667, 0.4813], ["N", 0.8333, 0.5, 0.4813], ["N", 0.0, 0.8333, 0.4813], ["N", 1.0, 0.3333, 0.4813], ["Ga", 0.1667, 0.6667, 0.4389], ["Ga", 0.3333, 1.0, 0.4389], ["Ga", 0.1667, 0.1667, 0.4389], ["Ga", 0.3333, 0.5, 0.4389], ["Ga", 0.5, 0.8333, 0.4389], ["Ga", 0.5, 0.3333, 0.4389], ["Ga", 0.6667, 0.6667, 0.4389], ["Ga", 0.8333, 1.0, 0.4389], ["Ga", 0.6667, 0.1667, 0.4389], ["Ga", 0.8333, 0.5, 0.4389], ["Ga", 0.0, 0.8333, 0.4389], ["Ga", 1.0, 0.3333, 0.4389], ["N", 0.0, 0.5, 0.4251], ["N", 0.1667, 0.8333, 0.4251], ["N", 0.0, 0.0, 0.4251], ["N", 0.1667, 0.3333, 0.4251], ["N", 0.3333, 0.6667, 0.4251], ["N", 0.3333, 0.1667, 0.4251], ["N", 0.5, 0.5, 0.4251], ["N", 0.6667, 0.8333, 0.4251], ["N", 0.5, 0.0, 0.4251], ["N", 0.6667, 0.3333, 0.4251], ["N", 0.8333, 0.6667, 0.4251], ["N", 0.8333, 0.1667, 0.4251], ["Ga", 0.0, 0.5, 0.3827], ["Ga", 0.1667, 0.8333, 0.3827], ["Ga", 0.0, 0.0, 0.3827], ["Ga", 0.1667, 0.3333, 0.3827], ["Ga", 0.3333, 0.6667, 0.3827], ["Ga", 0.3333, 0.1667, 0.3827], ["Ga", 0.5, 0.5, 0.3827], ["Ga", 0.6667, 0.8333, 0.3827], ["Ga", 0.5, 0.0, 0.3827], ["Ga", 0.6667, 0.3333, 0.3827], ["Ga", 0.8333, 0.6667, 0.3827], ["Ga", 0.8333, 0.1667, 0.3827], ["N", 0.1667, 0.6667, 0.3688], ["N", 0.3333, 1.0, 0.3688], ["N", 0.1667, 0.1667, 0.3688], ["N", 0.3333, 0.5, 0.3688], ["N", 0.5, 0.8333, 0.3688], ["N", 0.5, 0.3333, 0.3688], ["N", 0.6667, 0.6667, 0.3688], ["N", 0.8333, 1.0, 0.3688], ["N", 0.6667, 0.1667, 0.3688], ["N", 0.8333, 0.5, 0.3688], ["N", 0.0, 0.8333, 0.3688], ["N", 1.0, 0.3333, 0.3688], ["H", 0.3333, 1.0, 0.3467], ["H", 0.1667, 0.1667, 0.3467], ["H", 0.3333, 0.5, 0.3467], ["H", 0.5, 0.8333, 0.3467], ["H", 0.6667, 0.6667, 0.3467], ["H", 0.6667, 0.1667, 0.3467], ["H", 0.8333, 0.5, 0.3467], ["H", 0.0, 0.8333, 0.3467], ["H", 1.0, 0.3333, 0.3467], ["Ga", 0.0025, 0.4997, 0.0012], ["Ga", 0.1683, 0.832, 0.0009], ["Ga", 0.9992, 0.9964, 0.0028], ["Ga", 0.1674, 0.3303, 0.0013], ["Ga", 0.333, 0.6666, 0.0004], ["Ga", 0.3326, 0.1664, 0.9982], ["Ga", 0.5011, 0.4998, 0.9989], ["Ga", 0.6672, 0.8322, 0.9993], ["Ga", 0.5076, 0.0024, 0.9988], ["Ga", 0.669, 0.3323, 0.9987], ["Ga", 0.8353, 0.6688, 0.9987], ["Ga", 0.8373, 0.169, 0.0011], ["N", 0.1684, 0.6668, 0.0146], ["N", 0.3372, 0.0009, 0.0121], ["N", 0.1676, 0.1649, 0.0149], ["N", 0.3329, 0.499, 0.0137], ["N", 0.4999, 0.8332, 0.0137], ["N", 0.501, 0.3323, 0.0123], ["N", 0.6689, 0.6657, 0.0136], ["N", 0.8321, 0.9991, 0.0138], ["N", 0.6702, 0.1685, 0.0147], ["N", 0.8347, 0.501, 0.0127], ["N", 0.0021, 0.831, 0.0149], ["N", 0.0031, 0.3342, 0.0151], ["Ga", 0.1672, 0.6667, 0.0566], ["Ga", 0.3345, 0.0007, 0.0553], ["Ga", 0.1675, 0.1668, 0.0566], ["Ga", 0.3336, 0.5001, 0.056], ["Ga", 0.5003, 0.8338, 0.0559], ["Ga", 0.5002, 0.3332, 0.0552], ["Ga", 0.6671, 0.6665, 0.0557], ["Ga", 0.8324, 0.9997, 0.0563], ["Ga", 0.6669, 0.1671, 0.0562], ["Ga", 0.8331, 0.5002, 0.0555], ["Ga", 0.9999, 0.8322, 0.0566], ["Ga", 0.0004, 0.3333, 0.0567], ["N", 0.0, 0.5, 0.0701], ["N", 0.1667, 0.8333, 0.0701], ["N", 0.0, 0.0, 0.0701], ["N", 0.1667, 0.3333, 0.0701], ["N", 0.3333, 0.6667, 0.0701], ["N", 0.3333, 0.1667, 0.0701], ["N", 0.5, 0.5, 0.0701], ["N", 0.6667, 0.8333, 0.0701], ["N", 0.5, 0.0, 0.0701], ["N", 0.6667, 0.3333, 0.0701], ["N", 0.8333, 0.6667, 0.0701], ["N", 0.8333, 0.1667, 0.0701], ["Ga", 0.0, 0.5, 0.1125], ["Ga", 0.1667, 0.8333, 0.1125], ["Ga", 0.0, 0.0, 0.1125], ["Ga", 0.1667, 0.3333, 0.1125], ["Ga", 0.3333, 0.6667, 0.1125], ["Ga", 0.3333, 0.1667, 0.1125], ["Ga", 0.5, 0.5, 0.1125], ["Ga", 0.6667, 0.8333, 0.1125], ["Ga", 0.5, 0.0, 0.1125], ["Ga", 0.6667, 0.3333, 0.1125], ["Ga", 0.8333, 0.6667, 0.1125], ["Ga", 0.8333, 0.1667, 0.1125], ["N", 0.1667, 0.6667, 0.1264], ["N", 0.3333, 1.0, 0.1264], ["N", 0.1667, 0.1667, 0.1264], ["N", 0.3333, 0.5, 0.1264], ["N", 0.5, 0.8333, 0.1264], ["N", 0.5, 0.3333, 0.1264], ["N", 0.6667, 0.6667, 0.1264], ["N", 0.8333, 1.0, 0.1264], ["N", 0.6667, 0.1667, 0.1264], ["N", 0.8333, 0.5, 0.1264], ["N", 0.0, 0.8333, 0.1264], ["N", 1.0, 0.3333, 0.1264], ["Ga", 0.1667, 0.6667, 0.1688], ["Ga", 0.3333, 1.0, 0.1688], ["Ga", 0.1667, 0.1667, 0.1688], ["Ga", 0.3333, 0.5, 0.1688], ["Ga", 0.5, 0.8333, 0.1688], ["Ga", 0.5, 0.3333, 0.1688], ["Ga", 0.6667, 0.6667, 0.1688], ["Ga", 0.8333, 1.0, 0.1688], ["Ga", 0.6667, 0.1667, 0.1688], ["Ga", 0.8333, 0.5, 0.1688], ["Ga", 0.0, 0.8333, 0.1688], ["Ga", 1.0, 0.3333, 0.1688], ["N", 0.0, 0.5, 0.1826], ["N", 0.1667, 0.8333, 0.1826], ["N", 0.0, 0.0, 0.1826], ["N", 0.1667, 0.3333, 0.1826], ["N", 0.3333, 0.6667, 0.1826], ["N", 0.3333, 0.1667, 0.1826], ["N", 0.5, 0.5, 0.1826], ["N", 0.6667, 0.8333, 0.1826], ["N", 0.5, 0.0, 0.1826], ["N", 0.6667, 0.3333, 0.1826], ["N", 0.8333, 0.6667, 0.1826], ["N", 0.8333, 0.1667, 0.1826], ["Ga", 0.0, 0.5, 0.225], ["Ga", 0.1667, 0.8333, 0.225], ["Ga", 0.0, 0.0, 0.225], ["Ga", 0.1667, 0.3333, 0.225], ["Ga", 0.3333, 0.6667, 0.225], ["Ga", 0.3333, 0.1667, 0.225], ["Ga", 0.5, 0.5, 0.225], ["Ga", 0.6667, 0.8333, 0.225], ["Ga", 0.5, 0.0, 0.225], ["Ga", 0.6667, 0.3333, 0.225], ["Ga", 0.8333, 0.6667, 0.225], ["Ga", 0.8333, 0.1667, 0.225], ["N", 0.1667, 0.6667, 0.2389], ["N", 0.3333, 1.0, 0.2389], ["N", 0.1667, 0.1667, 0.2389], ["N", 0.3333, 0.5, 0.2389], ["N", 0.5, 0.8333, 0.2389], ["N", 0.5, 0.3333, 0.2389], ["N", 0.6667, 0.6667, 0.2389], ["N", 0.8333, 1.0, 0.2389], ["N", 0.6667, 0.1667, 0.2389], ["N", 0.8333, 0.5, 0.2389], ["N", 0.0, 0.8333, 0.2389], ["N", 1.0, 0.3333, 0.2389], ["H", 0.3333, 1.0, 0.261], ["H", 0.1667, 0.1667, 0.261], ["H", 0.3333, 0.5, 0.261], ["H", 0.5, 0.8333, 0.261], ["H", 0.6667, 0.6667, 0.261], ["H", 0.6667, 0.1667, 0.261], ["H", 0.8333, 0.5, 0.261], ["H", 0.0, 0.8333, 0.261], ["H", 1.0, 0.3333, 0.261], ["O", 0.4569, 0.5195, 0.7746], ["O", 0.7516, 0.7442, 0.8574], ["Ti", 0.2623, 0.4371, 0.7716], ["O", 0.001, 0.98, 0.963], ["Ti", 0.0296, 0.3524, 0.9406], ["O", 0.8552, 0.9997, 0.6817], ["O", 0.9033, 0.5842, 0.8448], ["Ti", 0.5679, 0.2225, 0.874], ["O", 0.8869, 0.1991, 0.647], ["O", 0.2263, 0.5669, 0.7866], ["Ti", 0.4037, 0.4343, 0.8332], ["O", 0.945, 0.9219, 0.7289], ["O", 0.8628, 0.697, 0.9592], ["O", 0.3945, 0.6008, 0.8369], ["Ti", 0.1864, 0.6675, 0.9341], ["O", 0.1425, 0.8889, 0.8595], ["O", 0.4651, 0.8354, 0.7984], ["O", 0.1767, 0.843, 0.6472], ["O", 0.4856, 0.5154, 0.96], ["Dy", 0.1909, 0.1058, 0.8754], ["Ti", 0.1551, 0.6613, 0.666], ["O", 0.3067, 0.8076, 0.9089], ["O", 0.8901, 0.2703, 0.8575], ["O", 0.0222, 0.6696, 0.9136], ["Ti", 0.7298, 0.5658, 0.8527], ["O", 0.9374, 0.26, 0.8059], ["Ti", 0.6207, 0.6734, 0.7667], ["O", 0.6434, 0.8134, 0.9603], ["O", 0.2163, 0.0511, 0.7557], ["Ti", 0.4907, 0.3154, 0.6713], ["O", 0.625, 0.1833, 0.8403], ["O", 0.7808, 0.0061, 0.8947], ["O", 0.0526, 0.7486, 0.748], ["O", 0.1118, 0.9765, 0.9157], ["Ti", 0.7709, 0.9319, 0.7129], ["O", 0.1523, 0.8, 0.9604], ["O", 0.2537, 0.3241, 0.8083], ["Ti", 0.6903, 0.1799, 0.9415], ["O", 0.7434, 0.9839, 0.8369], ["O", 0.9322, 0.6234, 0.6998], ["Ti", 0.8058, 0.4549, 0.6763], ["O", 0.3092, 0.8185, 0.689], ["O", 0.332, 0.6723, 0.959], ["O", 0.562, 0.0889, 0.7422], ["Ti", 0.3025, 0.8728, 0.8739], ["O", 0.2579, 0.4748, 0.7331], ["Dy", 0.607, 0.8248, 0.8727], ["O", 0.6855, 0.4235, 0.8787], ["O", 0.5045, 0.4684, 0.6462], ["Ti", 0.3161, 0.9852, 0.6721], ["O", 0.6521, 0.4744, 0.6894], ["Ti", 0.2803, 0.4442, 0.6917], ["Ti", 0.1262, 0.0707, 0.7233], ["Ti", 0.5461, 0.9372, 0.7661], ["O", 0.7054, 0.0941, 0.7857], ["O", 0.9563, 0.8139, 0.8151], ["O", 0.432, 0.6152, 0.6856], ["Ti", 0.4981, 0.668, 0.9436], ["O", 0.3622, 0.1549, 0.6466], ["O", 0.9377, 0.0198, 0.7945], ["Dy", 0.9699, 0.4847, 0.8805], ["O", 0.5116, 0.6747, 0.9055], ["O", 0.1744, 0.6734, 0.8515], ["O", 0.6737, 0.3463, 0.647], ["Ti", 0.0138, 0.8006, 0.9379], ["O", 0.6246, 0.1634, 0.9029], ["O", 0.4751, 0.9524, 0.6468], ["O", 0.4935, 0.1441, 0.6894], ["O", 0.7775, 0.3112, 0.6982], ["Ti", 0.9236, 0.1615, 0.8845], ["O", 0.7312, 0.7378, 0.7029], ["Ti", 0.4713, 0.8108, 0.6699], ["O", 0.3806, 0.0743, 0.8761], ["O", 0.0854, 0.1993, 0.9072], ["O", 0.7537, 0.635, 0.7526], ["O", 0.689, 0.7553, 0.8006], ["O", 0.0872, 0.2526, 0.7664], ["O", 0.3392, 0.8509, 0.7522], ["O", 0.557, 0.0324, 0.9602], ["Ti", 0.8847, 0.7226, 0.7252], ["O", 0.1806, 0.3518, 0.6532], ["Dy", 0.1251, 0.5864, 0.738], ["O", 0.9795, 0.5356, 0.6476], ["Ti", 0.7576, 0.1472, 0.8256], ["O", 0.0487, 0.057, 0.6445], ["O", 0.2963, 0.6679, 0.6446], ["Ti", 0.0542, 0.188, 0.8096], ["O", 0.4326, 0.857, 0.8533], ["Ti", 0.0116, 0.1661, 0.6659], ["O", 0.897, 0.2924, 0.9111], ["O", 0.9443, 0.3913, 0.7517], ["Ti", 0.6422, 0.6351, 0.6688], ["Ti", 0.8348, 0.8785, 0.8211], ["O", 0.5998, 0.9382, 0.6968], ["O", 0.1371, 0.2934, 0.961], ["Ti", 0.0652, 0.7558, 0.832], ["Ti", 0.9011, 0.2254, 0.7625], ["O", 0.0403, 0.4996, 0.9617], ["O", 0.3743, 0.3427, 0.6945], ["O", 0.604, 0.7762, 0.6473], ["O", 0.1055, 0.2063, 0.7041], ["O", 0.2945, 0.1626, 0.9592], ["O", 0.5886, 0.4823, 0.8274], ["O", 0.8094, 0.1045, 0.731], ["O", 0.682, 0.3178, 0.9591], ["O", 0.6133, 0.826, 0.7495], ["O", 0.1976, 0.0025, 0.6966], ["Ti", 0.2088, 0.8846, 0.7658], ["Ti", 0.1335, 0.1215, 0.9424], ["O", 0.3612, 0.3197, 0.8623], ["O", 0.1413, 0.5092, 0.9128], ["O", 0.8582, 0.2037, 0.9613], ["O", 0.0311, 0.1187, 0.8485], ["Ti", 0.6368, 0.1267, 0.708], ["Ti", 0.3251, 0.7077, 0.8218], ["O", 0.1445, 0.5366, 0.6929], ["O", 0.2007, 0.8068, 0.8032], ["O", 0.7883, 0.6679, 0.647]]}, "structure_after_r2scan": {"lattice_angstrom": [[9.567, 5.524, 0.0], [-9.567, 5.524, 0.0], [0.0, 0.0, 46.17]], "sites_fractional": [["Ga", 0.9953, 0.5015, 0.6075], ["Ga", 0.1654, 0.835, 0.6068], ["Ga", 0.0036, 0.0057, 0.6066], ["Ga", 0.1703, 0.3395, 0.6111], ["Ga", 0.3291, 0.6679, 0.6058], ["Ga", 0.3336, 0.1665, 0.6069], ["Ga", 0.5004, 0.4981, 0.6068], ["Ga", 0.6603, 0.8289, 0.6084], ["Ga", 0.4976, 0.9975, 0.6075], ["Ga", 0.6664, 0.3345, 0.6072], ["Ga", 0.8286, 0.669, 0.6084], ["Ga", 0.8368, 0.1697, 0.609], ["N", 0.1618, 0.6671, 0.593], ["N", 0.3326, 0.9996, 0.5931], ["N", 0.1718, 0.1757, 0.5935], ["N", 0.334, 0.5019, 0.5948], ["N", 0.4981, 0.8327, 0.5931], ["N", 0.5, 0.3323, 0.593], ["N", 0.6638, 0.6667, 0.5932], ["N", 0.8296, 0.9977, 0.595], ["N", 0.6671, 0.166, 0.5951], ["N", 0.8309, 0.5037, 0.5937], ["N", 0.9975, 0.8344, 0.5945], ["N", 0.0039, 0.3385, 0.5946], ["Ga", 0.1656, 0.6665, 0.5511], ["Ga", 0.3335, 0.0001, 0.5512], ["Ga", 0.1681, 0.1691, 0.5516], ["Ga", 0.3327, 0.4992, 0.5519], ["Ga", 0.5002, 0.8334, 0.5512], ["Ga", 0.5, 0.3331, 0.5512], ["Ga", 0.6664, 0.6669, 0.5514], ["Ga", 0.8322, 0.9995, 0.5522], ["Ga", 0.667, 0.1665, 0.5521], ["Ga", 0.8332, 0.5009, 0.5516], ["Ga", 0.9993, 0.8331, 0.5517], ["Ga", 0.0014, 0.3343, 0.5522], ["N", 0.0, 0.5, 0.5376], ["N", 0.1667, 0.8333, 0.5376], ["N", 0.0, 0.0, 0.5376], ["N", 0.1667, 0.3333, 0.5376], ["N", 0.3333, 0.6667, 0.5376], ["N", 0.3333, 0.1667, 0.5376], ["N", 0.5, 0.5, 0.5376], ["N", 0.6667, 0.8333, 0.5376], ["N", 0.5, 0.0, 0.5376], ["N", 0.6667, 0.3333, 0.5376], ["N", 0.8333, 0.6667, 0.5376], ["N", 0.8333, 0.1667, 0.5376], ["Ga", 0.0, 0.5, 0.4952], ["Ga", 0.1667, 0.8333, 0.4952], ["Ga", 0.0, 0.0, 0.4952], ["Ga", 0.1667, 0.3333, 0.4952], ["Ga", 0.3333, 0.6667, 0.4952], ["Ga", 0.3333, 0.1667, 0.4952], ["Ga", 0.5, 0.5, 0.4952], ["Ga", 0.6667, 0.8333, 0.4952], ["Ga", 0.5, 0.0, 0.4952], ["Ga", 0.6667, 0.3333, 0.4952], ["Ga", 0.8333, 0.6667, 0.4952], ["Ga", 0.8333, 0.1667, 0.4952], ["N", 0.1667, 0.6667, 0.4813], ["N", 0.3333, 1.0, 0.4813], ["N", 0.1667, 0.1667, 0.4813], ["N", 0.3333, 0.5, 0.4813], ["N", 0.5, 0.8333, 0.4813], ["N", 0.5, 0.3333, 0.4813], ["N", 0.6667, 0.6667, 0.4813], ["N", 0.8333, 1.0, 0.4813], ["N", 0.6667, 0.1667, 0.4813], ["N", 0.8333, 0.5, 0.4813], ["N", 0.0, 0.8333, 0.4813], ["N", 1.0, 0.3333, 0.4813], ["Ga", 0.1667, 0.6667, 0.4389], ["Ga", 0.3333, 1.0, 0.4389], ["Ga", 0.1667, 0.1667, 0.4389], ["Ga", 0.3333, 0.5, 0.4389], ["Ga", 0.5, 0.8333, 0.4389], ["Ga", 0.5, 0.3333, 0.4389], ["Ga", 0.6667, 0.6667, 0.4389], ["Ga", 0.8333, 1.0, 0.4389], ["Ga", 0.6667, 0.1667, 0.4389], ["Ga", 0.8333, 0.5, 0.4389], ["Ga", 0.0, 0.8333, 0.4389], ["Ga", 1.0, 0.3333, 0.4389], ["N", 0.0, 0.5, 0.4251], ["N", 0.1667, 0.8333, 0.4251], ["N", 0.0, 0.0, 0.4251], ["N", 0.1667, 0.3333, 0.4251], ["N", 0.3333, 0.6667, 0.4251], ["N", 0.3333, 0.1667, 0.4251], ["N", 0.5, 0.5, 0.4251], ["N", 0.6667, 0.8333, 0.4251], ["N", 0.5, 0.0, 0.4251], ["N", 0.6667, 0.3333, 0.4251], ["N", 0.8333, 0.6667, 0.4251], ["N", 0.8333, 0.1667, 0.4251], ["Ga", 0.0, 0.5, 0.3827], ["Ga", 0.1667, 0.8333, 0.3827], ["Ga", 0.0, 0.0, 0.3827], ["Ga", 0.1667, 0.3333, 0.3827], ["Ga", 0.3333, 0.6667, 0.3827], ["Ga", 0.3333, 0.1667, 0.3827], ["Ga", 0.5, 0.5, 0.3827], ["Ga", 0.6667, 0.8333, 0.3827], ["Ga", 0.5, 0.0, 0.3827], ["Ga", 0.6667, 0.3333, 0.3827], ["Ga", 0.8333, 0.6667, 0.3827], ["Ga", 0.8333, 0.1667, 0.3827], ["N", 0.1667, 0.6667, 0.3688], ["N", 0.3333, 1.0, 0.3688], ["N", 0.1667, 0.1667, 0.3688], ["N", 0.3333, 0.5, 0.3688], ["N", 0.5, 0.8333, 0.3688], ["N", 0.5, 0.3333, 0.3688], ["N", 0.6667, 0.6667, 0.3688], ["N", 0.8333, 1.0, 0.3688], ["N", 0.6667, 0.1667, 0.3688], ["N", 0.8333, 0.5, 0.3688], ["N", 0.0, 0.8333, 0.3688], ["N", 1.0, 0.3333, 0.3688], ["H", 0.3333, 1.0, 0.3467], ["H", 0.1667, 0.1667, 0.3467], ["H", 0.3333, 0.5, 0.3467], ["H", 0.5, 0.8333, 0.3467], ["H", 0.6667, 0.6667, 0.3467], ["H", 0.6667, 0.1667, 0.3467], ["H", 0.8333, 0.5, 0.3467], ["H", 0.0, 0.8333, 0.3467], ["H", 1.0, 0.3333, 0.3467], ["Ga", 0.0015, 0.4985, 0.0016], ["Ga", 0.1666, 0.8298, 0.0005], ["Ga", 0.9992, 0.9958, 0.0021], ["Ga", 0.1662, 0.3282, 0.0015], ["Ga", 0.3309, 0.6653, 0.9993], ["Ga", 0.3331, 0.1659, 0.9988], ["Ga", 0.5002, 0.4996, 0.9992], ["Ga", 0.6652, 0.8308, 0.9993], ["Ga", 0.5053, 0.0018, 0.9982], ["Ga", 0.6688, 0.3331, 0.9994], ["Ga", 0.8343, 0.6684, 0.9991], ["Ga", 0.8343, 0.1678, 0.0019], ["N", 0.1677, 0.6656, 0.0145], ["N", 0.3356, 0.9991, 0.012], ["N", 0.1674, 0.1636, 0.0149], ["N", 0.3315, 0.4985, 0.0135], ["N", 0.4978, 0.8327, 0.0132], ["N", 0.5007, 0.3323, 0.0126], ["N", 0.6678, 0.6656, 0.0138], ["N", 0.8318, 0.9981, 0.0136], ["N", 0.667, 0.167, 0.0147], ["N", 0.8346, 0.5009, 0.0131], ["N", 0.0019, 0.8308, 0.0148], ["N", 0.0022, 0.3327, 0.0152], ["Ga", 0.1674, 0.6667, 0.0565], ["Ga", 0.3342, 0.0002, 0.0553], ["Ga", 0.1672, 0.1665, 0.0566], ["Ga", 0.3332, 0.5002, 0.0559], ["Ga", 0.4996, 0.8337, 0.0556], ["Ga", 0.5001, 0.3333, 0.0555], ["Ga", 0.667, 0.6666, 0.0558], ["Ga", 0.8325, 0.9993, 0.0562], ["Ga", 0.6661, 0.1666, 0.0563], ["Ga", 0.8331, 0.5003, 0.0558], ["Ga", 0.0001, 0.8324, 0.0565], ["Ga", 0.0005, 0.3333, 0.0569], ["N", 0.0, 0.5, 0.0701], ["N", 0.1667, 0.8333, 0.0701], ["N", 0.0, 0.0, 0.0701], ["N", 0.1667, 0.3333, 0.0701], ["N", 0.3333, 0.6667, 0.0701], ["N", 0.3333, 0.1667, 0.0701], ["N", 0.5, 0.5, 0.0701], ["N", 0.6667, 0.8333, 0.0701], ["N", 0.5, 0.0, 0.0701], ["N", 0.6667, 0.3333, 0.0701], ["N", 0.8333, 0.6667, 0.0701], ["N", 0.8333, 0.1667, 0.0701], ["Ga", 0.0, 0.5, 0.1125], ["Ga", 0.1667, 0.8333, 0.1125], ["Ga", 0.0, 0.0, 0.1125], ["Ga", 0.1667, 0.3333, 0.1125], ["Ga", 0.3333, 0.6667, 0.1125], ["Ga", 0.3333, 0.1667, 0.1125], ["Ga", 0.5, 0.5, 0.1125], ["Ga", 0.6667, 0.8333, 0.1125], ["Ga", 0.5, 0.0, 0.1125], ["Ga", 0.6667, 0.3333, 0.1125], ["Ga", 0.8333, 0.6667, 0.1125], ["Ga", 0.8333, 0.1667, 0.1125], ["N", 0.1667, 0.6667, 0.1264], ["N", 0.3333, 1.0, 0.1264], ["N", 0.1667, 0.1667, 0.1264], ["N", 0.3333, 0.5, 0.1264], ["N", 0.5, 0.8333, 0.1264], ["N", 0.5, 0.3333, 0.1264], ["N", 0.6667, 0.6667, 0.1264], ["N", 0.8333, 1.0, 0.1264], ["N", 0.6667, 0.1667, 0.1264], ["N", 0.8333, 0.5, 0.1264], ["N", 0.0, 0.8333, 0.1264], ["N", 1.0, 0.3333, 0.1264], ["Ga", 0.1667, 0.6667, 0.1688], ["Ga", 0.3333, 1.0, 0.1688], ["Ga", 0.1667, 0.1667, 0.1688], ["Ga", 0.3333, 0.5, 0.1688], ["Ga", 0.5, 0.8333, 0.1688], ["Ga", 0.5, 0.3333, 0.1688], ["Ga", 0.6667, 0.6667, 0.1688], ["Ga", 0.8333, 1.0, 0.1688], ["Ga", 0.6667, 0.1667, 0.1688], ["Ga", 0.8333, 0.5, 0.1688], ["Ga", 0.0, 0.8333, 0.1688], ["Ga", 1.0, 0.3333, 0.1688], ["N", 0.0, 0.5, 0.1826], ["N", 0.1667, 0.8333, 0.1826], ["N", 0.0, 0.0, 0.1826], ["N", 0.1667, 0.3333, 0.1826], ["N", 0.3333, 0.6667, 0.1826], ["N", 0.3333, 0.1667, 0.1826], ["N", 0.5, 0.5, 0.1826], ["N", 0.6667, 0.8333, 0.1826], ["N", 0.5, 0.0, 0.1826], ["N", 0.6667, 0.3333, 0.1826], ["N", 0.8333, 0.6667, 0.1826], ["N", 0.8333, 0.1667, 0.1826], ["Ga", 0.0, 0.5, 0.225], ["Ga", 0.1667, 0.8333, 0.225], ["Ga", 0.0, 0.0, 0.225], ["Ga", 0.1667, 0.3333, 0.225], ["Ga", 0.3333, 0.6667, 0.225], ["Ga", 0.3333, 0.1667, 0.225], ["Ga", 0.5, 0.5, 0.225], ["Ga", 0.6667, 0.8333, 0.225], ["Ga", 0.5, 0.0, 0.225], ["Ga", 0.6667, 0.3333, 0.225], ["Ga", 0.8333, 0.6667, 0.225], ["Ga", 0.8333, 0.1667, 0.225], ["N", 0.1667, 0.6667, 0.2389], ["N", 0.3333, 1.0, 0.2389], ["N", 0.1667, 0.1667, 0.2389], ["N", 0.3333, 0.5, 0.2389], ["N", 0.5, 0.8333, 0.2389], ["N", 0.5, 0.3333, 0.2389], ["N", 0.6667, 0.6667, 0.2389], ["N", 0.8333, 1.0, 0.2389], ["N", 0.6667, 0.1667, 0.2389], ["N", 0.8333, 0.5, 0.2389], ["N", 0.0, 0.8333, 0.2389], ["N", 1.0, 0.3333, 0.2389], ["H", 0.3333, 1.0, 0.261], ["H", 0.1667, 0.1667, 0.261], ["H", 0.3333, 0.5, 0.261], ["H", 0.5, 0.8333, 0.261], ["H", 0.6667, 0.6667, 0.261], ["H", 0.6667, 0.1667, 0.261], ["H", 0.8333, 0.5, 0.261], ["H", 0.0, 0.8333, 0.261], ["H", 1.0, 0.3333, 0.261], ["O", 0.4893, 0.5161, 0.7625], ["O", 0.7564, 0.7192, 0.8512], ["Ti", 0.2958, 0.4285, 0.7688], ["O", 0.0076, 0.9797, 0.9624], ["Ti", 0.0222, 0.3397, 0.9426], ["O", 0.8583, 0.9892, 0.6804], ["O", 0.9502, 0.5692, 0.8461], ["Ti", 0.5685, 0.224, 0.8685], ["O", 0.8826, 0.1959, 0.6473], ["O", 0.2738, 0.563, 0.7859], ["Ti", 0.4442, 0.4132, 0.8312], ["O", 0.9561, 0.9211, 0.7277], ["O", 0.8593, 0.6956, 0.9598], ["O", 0.4419, 0.5792, 0.837], ["Ti", 0.1692, 0.6485, 0.9324], ["O", 0.1498, 0.8716, 0.8582], ["O", 0.493, 0.8384, 0.7992], ["O", 0.1771, 0.8425, 0.6471], ["O", 0.4853, 0.5135, 0.9604], ["Dy", 0.2146, 0.0884, 0.8759], ["Ti", 0.153, 0.6613, 0.6676], ["O", 0.2891, 0.7765, 0.9045], ["O", 0.8931, 0.248, 0.8576], ["O", 0.007, 0.6522, 0.9153], ["Ti", 0.7759, 0.5687, 0.8398], ["O", 0.9594, 0.2321, 0.8066], ["Ti", 0.6457, 0.6706, 0.7525], ["O", 0.6365, 0.8132, 0.9604], ["O", 0.2393, 0.0716, 0.7513], ["Ti", 0.4972, 0.318, 0.6713], ["O", 0.6362, 0.1666, 0.8393], ["O", 0.8329, 0.9884, 0.8914], ["O", 0.0817, 0.7543, 0.7437], ["O", 0.1241, 0.9677, 0.9161], ["Ti", 0.7786, 0.939, 0.7131], ["O", 0.1495, 0.7921, 0.9602], ["O", 0.2966, 0.3178, 0.8055], ["Ti", 0.6856, 0.1847, 0.9414], ["O", 0.7629, 0.9603, 0.8335], ["O", 0.9472, 0.635, 0.6948], ["Ti", 0.8122, 0.4581, 0.6755], ["O", 0.3154, 0.8239, 0.6895], ["O", 0.3236, 0.6634, 0.958], ["O", 0.5811, 0.095, 0.7421], ["Ti", 0.3237, 0.8532, 0.8699], ["O", 0.2649, 0.4635, 0.7318], ["Dy", 0.6444, 0.8089, 0.8738], ["O", 0.7096, 0.4301, 0.8684], ["O", 0.5109, 0.4773, 0.6466], ["Ti", 0.3194, 0.9855, 0.6699], ["O", 0.6583, 0.478, 0.6892], ["Ti", 0.2796, 0.4417, 0.6897], ["Ti", 0.1336, 0.0767, 0.7208], ["Ti", 0.5631, 0.9424, 0.7654], ["O", 0.7274, 0.0949, 0.7854], ["O", 0.9141, 0.7239, 0.8134], ["O", 0.4342, 0.6198, 0.6857], ["Ti", 0.4941, 0.6637, 0.9438], ["O", 0.3693, 0.1585, 0.6461], ["O", 0.9936, 0.9939, 0.7994], ["Dy", 0.9021, 0.4298, 0.8851], ["O", 0.5228, 0.6685, 0.9061], ["O", 0.2273, 0.6999, 0.8381], ["O", 0.6772, 0.35, 0.6469], ["Ti", 0.0112, 0.7931, 0.9383], ["O", 0.6562, 0.2211, 0.9013], ["O", 0.4727, 0.9558, 0.6469], ["O", 0.4963, 0.1512, 0.6899], ["O", 0.7863, 0.3162, 0.6982], ["Ti", 0.958, 0.1583, 0.8835], ["O", 0.7119, 0.7289, 0.7085], ["Ti", 0.4727, 0.8122, 0.6705], ["O", 0.4006, 0.0463, 0.8753], ["O", 0.1221, 0.1975, 0.9055], ["O", 0.7875, 0.6267, 0.7496], ["O", 0.7081, 0.7562, 0.7888], ["O", 0.1104, 0.2439, 0.7664], ["O", 0.3582, 0.8508, 0.7542], ["O", 0.5483, 0.0369, 0.9589], ["Ti", 0.9189, 0.7299, 0.7241], ["O", 0.1802, 0.3541, 0.6526], ["Dy", 0.1686, 0.5982, 0.7413], ["O", 0.9843, 0.532, 0.6475], ["Ti", 0.7746, 0.1276, 0.8255], ["O", 0.0534, 0.0598, 0.644], ["O", 0.2963, 0.6707, 0.6454], ["Ti", 0.0902, 0.176, 0.8089], ["O", 0.4678, 0.8291, 0.8561], ["Ti", 0.0081, 0.1619, 0.6654], ["O", 0.8989, 0.2525, 0.9119], ["O", 0.9812, 0.4025, 0.7552], ["Ti", 0.6419, 0.637, 0.6697], ["Ti", 0.8347, 0.844, 0.8151], ["O", 0.6115, 0.9524, 0.6952], ["O", 0.1329, 0.2843, 0.9613], ["Ti", 0.0849, 0.7484, 0.8291], ["Ti", 0.9295, 0.2306, 0.7636], ["O", 0.032, 0.4913, 0.962], ["O", 0.3785, 0.3459, 0.6933], ["O", 0.6048, 0.7798, 0.6476], ["O", 0.11, 0.2118, 0.7021], ["O", 0.305, 0.164, 0.9593], ["O", 0.6159, 0.4665, 0.8176], ["O", 0.84, 0.1086, 0.7322], ["O", 0.6849, 0.324, 0.9596], ["O", 0.6206, 0.8363, 0.746], ["O", 0.2005, 0.004, 0.6947], ["Ti", 0.2309, 0.9058, 0.7615], ["Ti", 0.1456, 0.1169, 0.9416], ["O", 0.4202, 0.2853, 0.8596], ["O", 0.1173, 0.4865, 0.9128], ["O", 0.8475, 0.2015, 0.9624], ["O", 0.0833, 0.1477, 0.849], ["Ti", 0.6389, 0.1338, 0.7064], ["Ti", 0.3814, 0.6974, 0.8221], ["O", 0.153, 0.5435, 0.6948], ["O", 0.1919, 0.8629, 0.7988], ["O", 0.7901, 0.6765, 0.648]]}, "definitions": "The barrier for holes is the channel's valence edge less the insulator's, and that for electrons is the insulator's conduction edge less the channel's. By our own rule, the glass's valence edge passes over one filled level for every 20 anions, which in oxides usually puts it 0.2 to 0.7 eV under the highest, and with nitrogen can put it further. Its conduction edge passes over up to as many empty levels that are spread over fewer than ten atoms.", "run_times": ["r²SCAN and HSE06 on the channel's crystal in our DFT code (4 atoms): 11 s on 16 vCPUs (Intel Xeon).", "melt, quench and vibrations of the glass with PET-MAD, 6 runs (106 atoms): 1,213 to 2,264 s each on 4 vCPUs (AMD EPYC, Intel Xeon).", "r²SCAN relaxation of the glass in our DFT code, 6 runs (106 atoms): 212 to 437 s each on 16 vCPUs (AMD EPYC, Intel Xeon).", "levels of the glass in our DFT code, once with HSE06 and twice with dielectric-dependent PBE0, 6 runs (106 atoms): 451 to 888 s each on 16 vCPUs (AMD EPYC, Intel Xeon).", "melt and quench of the insulator on the channel with PET-MAD, 10 runs (286 atoms): 1,099 to 1,858 s each on 16 vCPUs (AMD EPYC).", "r²SCAN relaxation of the stack in our DFT code, 10 runs (376 atoms): 395 to 1,068 s each on 16 vCPUs (AMD EPYC, Intel Xeon)."]}